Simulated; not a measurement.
{"formula": "Ba2UO3N", "space_group": "Immm", "property": "altermagnetism and spin splitting", "method": {"name": "r²SCAN", "program": "dft", "known_error": "Its classing of a given order agreed with a second analysis for all 137 antiferromagnets in our tests, so it is as sure as the calculated order and structure."}, "notes": ["The values leave out spin–orbit coupling.", "The remaining notes are on the crystal's structure and ground state.", "A partly filled 5f shell has several states in r²SCAN, and a calculation can end in one that is up to 0.1 eV per atom above the lowest, with another gap and another ranking of the magnetic orders.", "The moments on uranium are the spins alone, without the orbital moment, which opposes the spin and is usually as large or larger. The real moments on uranium, and their order, may be quite different, or they may vanish.", "r²SCAN puts the filled 5f levels of uranium too high and the empty ones too low, so the real gap may be much wider than r²SCAN's, as it was by 1.5 to 2 eV in our tests of three dioxides.", "With spin–orbit coupling a gap in r²SCAN is usually too narrow, so it needn't be nearer the real one than the gap without.", "r²SCAN can choose the wrong magnetic order, or give one to a crystal that really has none."], "structure": {"cell": {"a": 4.31, "b": 4.426, "c": 13.584}, "sites": [["Ba", "4i", 0, 0, 0.353], ["U", "2a", 0, 0, 0], ["O", "2d", 0.5, 0, 0.5], ["O", "4i", 0, 0, 0.1616], ["N", "2b", 0, 0.5, 0.5]], "relaxed_in": "r²SCAN", "starting_structure": "a calculated one, made by putting other elements into a structure from the Materials Project or the Crystallography Open Database and relaxing it with the learned potential PET-OMat"}, "values": {"is_altermagnet": false, "largest_spin_moment_within_a_sphere_μB": 0.93}, "ground_state": {"method": "r²SCAN", "program": "dft", "energy_above_hull_meV_per_atom": 0, "magnetic_order": "antiferromagnetic"}, "notes_on_the_results": {"notes": ["In the calculated order, spins are opposed in all of the U–U pairs at 4.31 Å and in all at 4.43 Å. The real crystal's pattern can be another.", "It isn't an altermagnet, since a translation takes one spin's atoms to the other's, which makes the two spins' bands the same at every k-point. None of the orders that were searched is one."]}}